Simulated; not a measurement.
{"formula": "TbAg2In", "space_group": "Fm-3m", "property": "optical response and colour of a metal", "method": {"name": "r²SCAN", "program": "our DFT code", "known_error": "In our tests on 21 metals, its reflectance near 633 nm missed the measured one by 4 percentage points in the median, but by 19 to 28 in copper, TiN and AuAl₂, and in an earlier test by 38 in VN."}, "notes": ["The spectrum is that of independent particles, without local fields or spin–orbit coupling. The free electrons' damping isn't calculated, but taken as 0.1 eV. The transitions between bands are smeared by 0.1 eV, and their lifetimes, which would smooth peaks and dips, are left out.", "A reflectance is a flat surface's at normal incidence, and the colour is that of its mirror reflection in daylight. They and ε are means over polarisations. The film is free-standing and has that mean ε, and the sunlight is AM1.5G. The sphere is far smaller than the wavelength, and a value for a range is a mean over photon energy.", "r²SCAN puts the filled d bands of Ag too high, so any transitions from them begin too low, in a true metal by some tenths of an eV. The 4f electrons of Tb are held in the core, so every transition from or to them is missing.", "The lowest plasmon is taken as the first energy at which ε₁ rises through zero with an ε₂ under 2, or under 5 if that zero is sharp. The strongest peak of energy loss can lie far higher. Over 8 eV ε₁ often grazes zero, so the plasmon can be many eV wide, and another zero could have counted. Its energy hasn't been tested against measurement.", "The remaining notes are on the crystal's structure and ground state.", "Tb is calculated as trivalent, with its 4f electrons held in the core, so their moment and levels are left out. Its PAW file is pslibrary's, regenerated with an added f projector that was set by agreement with VASP."], "values": {"unscreened_plasma_energy_of_free_electrons_eV": 4.87, "lowest_plasmon_eV": 11.78, "interband_onset_eV": null, "reflectance_percent": {"450 nm": 49, "550 nm": 60, "633 nm": 54, "650 nm": 54}, "permittivity_at_633_nm": {"ε1": 1.3, "ε2": 22}, "interband_ε2": {"0.5 eV": 16, "0.75 eV": 16, "1 eV": 25, "1.25 eV": 22, "1.5 eV": 19, "2 eV": 22, "3 eV": 11, "5 eV": 7.3}, "colour_CIELAB": {"L*": 80, "a*": -4, "b*": 9, "C*": 10}, "sunlight_absorbed_by_an_opaque_piece_percent": 44, "daylight_through_a_10_nm_film_percent": 24, "absorption_of_a_small_sphere_in_water_um2_per_um3": {"400 to 700 nm": 18, "700 to 1350 nm": 6.4}, "mean_interband_ε2_from_800_to_2500_nm": 20}, "structure": {"cell": {"a": 6.951}, "sites": [["Tb", "4a", 0, 0, 0], ["Ag", "8c", 0.25, 0.25, 0.25], ["In", "4b", 0.5, 0.5, 0.5]], "relaxed_in": "r²SCAN", "starting_structure": "a measured one from the Crystallography Open Database"}, "ground_state": {"method": "r²SCAN", "program": "our DFT code", "energy_above_hull_meV_per_atom": 0, "magnetic_order_without_4f_moments": "none"}, "notes_on_the_results": {"notes": ["The mean ε₁ first rises through zero at 1.46 eV, but with an ε₂ of 20 that is too damped to count as a plasmon. The lowest zero that is sharp, or has little loss, is the plasmon at 11.78 eV.", "Up to 8 eV, the mean ε₂ of the transitions between bands has local peaks of 25 at 1.0 eV and 22 at 2.0 eV. It is already over 1 at 0.3 eV, the lowest energy that is looked at, so no onset is given. A clear window, in which it stays under 1 just above the plasmon, is looked for only where the plasmon lies under 5 eV.", "The absorption of a small sphere of it in water has no strong, clear peak between 0.5 and 5 eV, but rises to 70 μm² per μm³ by 5 eV. The sphere's plasmon needs ε₁ near −3.5 and a small ε₂."]}, "run_times": {"this_property": ["Our DFT code, r²SCAN single point with independent-particle optics (4 atoms, 9×9×9 k-mesh, 30 empty bands): 72 s on 4 vCPUs (AMD EPYC)."]}}